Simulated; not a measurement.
{"formula": "C14H18CoN12O8", "space_group": "P-1", "property": "band gap and magnetic moments under pressure", "method": {"name": "r²SCAN+rVV10, from cells of slightly less and more volume with the shape and atoms relaxed, at 0 K", "program": "dft", "known_error": "In our tests of r²SCAN on nine mostly stiff crystals without moments, the gap's dE/d ln V was on average 1.0 eV from the measured one and its dE/dP 7 meV per GPa, though a soft crystal's error per GPa can be many times that, and those tests say nothing of a magnet's slopes."}, "notes": ["The remaining notes are on the crystal's structure and ground state.", "Without a U, the gap in r²SCAN+rVV10 of a compound with moments on an open d shell can be several times too narrow.", "r²SCAN+rVV10 can choose the wrong magnetic order, or give one to a crystal that really has none."], "caution": "The crystal's structure or ground state is in some doubt; see the notes after the results.", "structure": {"cell": {"a": 7.023, "b": 8.617, "c": 9.116, "alpha": 71.99, "beta": 81.67, "gamma": 88.61}, "sites": [["Co", "1a", 0, 0, 0], ["C", "2i", 0.0375, 0.8809, 0.3424], ["C", "2i", 0.0891, 0.7807, 0.4812], ["C", "2i", 0.1625, 0.6998, 0.2191], ["C", "2i", 0.209, 0.5982, 0.3607], ["C", "2i", 0.2947, 0.4403, 0.3732], ["C", "2i", 0.3247, 0.8606, 0.8216], ["C", "2i", 0.4622, 0.1159, 0.2464], ["O", "2i", 0.1118, 0.1956, 0.0468], ["O", "2i", 0.23, 0.7429, 0.8127], ["O", "2i", 0.2634, 0.9692, 0.881], ["O", "2i", 0.3026, 0.4136, 0.8086], ["N", "2i", 0.0753, 0.8406, 0.211], ["N", "2i", 0.1735, 0.6389, 0.4917], ["N", "2i", 0.3197, 0.3731, 0.2587], ["N", "2i", 0.3532, 0.3421, 0.505], ["N", "2i", 0.395, 0.2322, 0.3264], ["N", "2i", 0.4175, 0.2107, 0.4734], ["H", "2i", 0.0369, 0.006, 0.6657], ["H", "2i", 0.0028, 0.2437, 0.0975], ["H", "2i", 0.0603, 0.8122, 0.5884], ["H", "2i", 0.1808, 0.2828, 0.9559], ["H", "2i", 0.1946, 0.6663, 0.113], ["H", "2i", 0.28, 0.5286, 0.795], ["H", "2i", 0.3068, 0.3995, 0.7062], ["H", "2i", 0.3747, 0.1281, 0.1541], ["H", "2i", 0.4429, -0.0058, 0.3306]], "relaxed_in": "r²SCAN+rVV10", "starting_structure": "a measured one from the Crystallography Open Database"}, "values": {"gap_slope_with_pressure_meV_per_GPa": null, "gap_slope_with_log_volume_eV": null, "least_direct_gap_slope_with_log_volume_eV": null, "log_moment_slope_with_log_volume": null, "hydrostatic_bulk_modulus_GPa": null}, "ground_state": {"method": "r²SCAN+rVV10", "program": "dft", "energy_above_hull_meV_per_atom": 236, "band_gap_eV": 1.48, "magnetic_order": "ferromagnetic", "kind_of_order_is_decided_in_this_method": false}, "notes_on_the_results": {"notes": ["Under pressure the structure rearranges, with atoms moving by up to 0.14 Å, so the numbers that follow may be far off, and don't count as results. With 2% less and more volume (steps of 0.02 in ln V), and the shape and atoms relaxed, in the same magnetic order, the pressure changes by +0.17 and −0.31 GPa, which is a bulk modulus of 11.9 GPa. Each 1% of volume changes a by −0.47%, b by 0.60% and c by 1.11%, and the angles too. The r²SCAN+rVV10 gap changes by −3 meV when squeezed and by +4 meV when stretched, so dE/d ln V is 0.18 eV and dE/dP is −14.9 meV per GPa. The least direct gap changes by −3 meV when squeezed and by +6 meV when stretched, so its dE/d ln V is 0.23 eV and its dE/dP is −19.1 meV per GPa. The integral of the spin density's size, which is 0.06 μB per atom, changes by +0.08% when squeezed and by −0.22% when stretched, so d ln m/d ln V is −0.07. The net moment doesn't change.", "The remaining notes are on the crystal's structure and ground state.", "Its volume ends 7% smaller than in the measured structure from which it began. The calculation leaves out thermal and zero-point expansion.", "The magnetic order is undecided, since the lowest states are too close to rank with confidence. The spins lie 7.0 Å or more apart and hardly couple, so they would be paramagnetic at all but the lowest temperatures."]}, "run_times": {"this_property": ["r²SCAN+rVV10 relaxation in a fixed cell, 11 runs (53 atoms, 96 k-points, spin-polarised): from 96 s (1 step) to 7.9 min (12 steps) on 16 vCPUs (AMD EPYC), summing to 59 min.", "r²SCAN+rVV10 single point with band energies, 3 runs (53 atoms, 96 k-points, spin-polarised): from 74 s (bands at 50 k-points) to 93 s (bands at 58 k-points) on 16 vCPUs (AMD EPYC), summing to 4.3 min.", "Together these used 17 vCPU-hours."]}}